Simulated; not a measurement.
{"title": "On YF₃(010), one Y atom takes 3 Me₂amd in exchange for the surface's halide", "sort": "ligand exchange", "process": "A model of a step in thermal atomic layer etching. Materials and reagents are varied systematically, so this pair needn't be a known or workable etch.", "surface": "YF₃(010). The reacting atom is one of the top Y atoms, chosen for its low coordination. It starts with 8 F as neighbours, of which no F is terminal.", "notation": "Each energy is that of its equation's right side less the left, so it's negative where energy is released. What isn't in square brackets is a gas. Me₂amd is N,N'-dimethylacetamidinate.", "series": [{"series": "On fluorides and fluorinated surfaces, a metal atom takes 3 Me₂amd in exchange for the surface's halide", "what_changes": "the surface", "here": "YF₃(010)"}, {"series": "On YF₃(010), one Y atom takes 3 of an anionic ligand in exchange for the surface's halide", "what_changes": "the ligand", "here": "Me₂amd"}, {"series": "On YF₃(010), one Y atom takes one Me₂amd after another", "what_changes": "their number", "here": 3}, {"series": "On fluorides and fluorinated surfaces, a metal atom takes as many Me₂amd as its valence", "what_changes": "the surface", "here": "YF₃(010)"}], "method": {"slab": "The slab was cut from the crystal, at r²SCAN+rVV10's lattice, as a stoichiometric and nonpolar one whose ending the learned potential PET-MAD chose. Both its sides were relaxed in r²SCAN+rVV10 before its lowest atoms were held. For this record DFT relaxed all but the 36 held atoms of the slab's 144 (Y₃₆F₁₀₈), in a periodic cell of 13.02 by 13.46 Å at 71° (1.66 nm²) that is 30 Å high.", "dft": "Plane-wave PAW DFT in our DFT code, with a cutoff of 570 eV (around which the plane waves fade out), the Γ point alone, Gaussian smearing of 0.02 eV and a dipole correction. Each gas is one molecule in a box, at the same cutoff. Structures were converged on r²SCAN+rVV10's own forces, to 0.03 eV/Å unless a doubt says otherwise, by our optimiser, in which a learned potential only chooses the next point. Each energy is then a single point with a search for lower electronic states, magnetic ones included. The values in HSE06-D3(BJ), rev-vdW-DF2, RPBE and ωB97M-V are such single points on r²SCAN+rVV10's structures, and not those methods' own minima or saddles. RPBE has no dispersion term, so can put a state that dispersion binds, as it does a large adsorbed molecule, far too high.", "search": "Each changed surface was searched with the potential PET-MAD-S 1.6, learned from r²SCAN without spin, with D3(BJ) added, in 432 to 624 relaxations from random starts, short hot dynamics, ligands placed anew and hops of anions. Only forms in which every ligand is whole and bonded to the reacting atom, and no other metal atom has moved by over 1.6 Å, were counted. Those counts include a deeper search, from new starts and with more moves of anions, for the surface with 2 Me₂amd on its Y atom and 2 F fewer, the surface with 3 Me₂amd on its Y atom and 3 F fewer and the surface without its Y atom and 3 F. The vacancy was also searched without the limit on moves, which gained 0.1 eV at most. Molecules' shapes and spins were searched with the learned potential OrbMol-v2. DFT relaxed the lowest one or few of each, and its own lowest is given. A lower form may exist.", "crystal": "The bulk crystal is YF₃ in the space group Pnma, relaxed in r²SCAN+rVV10, with a 4×3×5 mesh of k-points."}, "known_errors": ["This sort missed our check against the temperatures at which chlorosilanes and TiCl₄ begin to etch fluoride powders, which tests only an order. Over 17 cases, the energy of an atom's whole removal from one flat face in r²SCAN+rVV10 put 28 of 38 like pairs (74%) in the measured order, where the mark was 75% and chance gives 50%. Those cases rest on seven slabs, and no other ligand or sort of surface was tested.", "A search with twice the effort and another seed led DFT to a form of one of the changed surfaces over 0.1 eV lower in 11 of 46 repeated cases (by up to 1.33 eV). Those repeats were made without any deeper search. On halides, slabs with 1.5 to 2.1 times the atoms changed 12 cases' energies by 0.076 eV on average (2.1% of their mean size), and by at most 0.22. VASP, on the same structures and where it found the same total moments, changed 26 cases' energies by 0.035 eV on average (1.3% of their mean size), and by at most 0.18. A finer k-mesh changed 24 cases' energies by 0.007 eV on average (0.2% of their mean size), and by at most 0.08.", "With two or more ligands on the atom, one search alone can miss a far lower form. ", "Molecules and crystals passed our check of the changes between like cases, against measured or tabulated enthalpies, which include the vibrations that these energies lack. r²SCAN+rVV10's mean errors, with their shares of the enthalpies' mean size, were 0.17 eV (5%) for 19 sublimations of halides, 0.10 eV (9%) for 13 gaseous dimers and adducts, 0.31 eV (33%) for 9 gas reactions that each exchange two to four F for Cl (half of it from InF₃ alone) and 0.33 eV (35%) for 4 reactions that form gaseous acetylacetonates. In the first two groups its values mostly lie above the enthalpies. On r²SCAN+rVV10's structures the four shares were 4, 8, 50 and 52% in HSE06-D3(BJ); 11, 10, 39 and 46% in rev-vdW-DF2; 43, 42, 41 and 53% in RPBE; 4, 5, 35 and 24% in ωB97M-V.", "Energies are electronic ones, extrapolated to no smearing, with no zero-point, thermal or entropy terms and no spin–orbit coupling. They hold for this slab and coverage, and the slab's size wasn't varied for this case.", "These are differences between minima. No barrier was calculated, nor any decomposition of the ligands, and each gas is the one written molecule, though some would condense or form larger ones."], "values": [{"quantity": "energy to take up the last ligand from its acid", "definition": "[the surface with 2 Me₂amd on its Y atom and 2 F fewer] + H(Me₂amd) → [the surface with 3 Me₂amd on its Y atom and 3 F fewer] + HF", "eV": {"r²SCAN+rVV10": 2.53, "HSE06-D3(BJ)": 2.23, "rev-vdW-DF2": 2.24, "RPBE": 2.3, "ωB97M-V": 2.55}, "agreement": "The 4 methods with dispersion agree on the sign, and span 0.32 eV, or 13% of r²SCAN+rVV10's value. RPBE, without dispersion, has the same sign as r²SCAN+rVV10."}, {"quantity": "energy for the atom to leave with its ligands", "definition": "[the surface with 3 Me₂amd on its Y atom and 3 F fewer] → [the surface without its Y atom and 3 F] + Y(Me₂amd)₃", "eV": {"r²SCAN+rVV10": 3.61, "HSE06-D3(BJ)": 3.23, "rev-vdW-DF2": 2.86, "RPBE": -0.95, "ωB97M-V": 3.74}, "agreement": "The 4 methods with dispersion agree on the sign, and span 0.88 eV, or 24% of r²SCAN+rVV10's value. RPBE, without dispersion, has the opposite sign to r²SCAN+rVV10."}, {"quantity": "energy for the atom to leave as its plain halide", "definition": "[the starting surface] → [the surface without its Y atom and 3 F] + YF₃", "eV": {"r²SCAN+rVV10": 6.57, "HSE06-D3(BJ)": 5.97, "rev-vdW-DF2": 5.6, "RPBE": 3.51, "ωB97M-V": 6.66}, "agreement": "The 4 methods with dispersion agree on the sign, and span 1.06 eV, or 16% of r²SCAN+rVV10's value. RPBE, without dispersion, has the same sign as r²SCAN+rVV10."}, {"quantity": "energy of the whole removal from this site", "definition": "[the starting surface] + 3 H(Me₂amd) → [the surface without its Y atom and 3 F] + Y(Me₂amd)₃ + 3 HF", "eV": {"r²SCAN+rVV10": 7.62, "HSE06-D3(BJ)": 6.84, "rev-vdW-DF2": 6.73, "RPBE": 5.22, "ωB97M-V": 7.62}, "agreement": "The 4 methods with dispersion agree on the sign, and span 0.89 eV, or 12% of r²SCAN+rVV10's value. RPBE, without dispersion, has the same sign as r²SCAN+rVV10."}, {"quantity": "energy of the whole removal from the bulk crystal", "definition": "[one Y atom's share of the bulk crystal] + 3 H(Me₂amd) → Y(Me₂amd)₃ + 3 HF", "eV": {"r²SCAN+rVV10": 5.87, "HSE06-D3(BJ)": 5.37, "rev-vdW-DF2": 5.25, "RPBE": 4.33, "ωB97M-V": 5.78}, "agreement": "The 4 methods with dispersion agree on the sign, and span 0.62 eV, or 11% of r²SCAN+rVV10's value. RPBE, without dispersion, has the same sign as r²SCAN+rVV10."}], "notes": ["In the search for the surface with 2 Me₂amd on its Y atom and 2 F fewer, the learned potential met a form 0.28 eV below its own lowest, in which a ligand was no longer bonded to the reacting atom, and which DFT didn't calculate. That form was passed over, so the state may be metastable.", "In the search for the surface with 3 Me₂amd on its Y atom and 3 F fewer, the learned potential met a form 1.65 eV below its own lowest, in which a ligand was no longer bonded to the reacting atom, and which DFT didn't calculate. That form was passed over, so the state may be metastable.", "With 3 Me₂amd, the Y atom has moved 2.6 Å from its site, and is already partly removed."], "states": {"about": "All of these are r²SCAN+rVV10's, unless a key names another method. An atom's number is its place in the cell, and a bonded neighbour is any atom within about 1.3 times the sum of the covalent radii. A slab's gap and edges are those of the whole thin slab at its k-points, surface states and underside included, so they aren't the material's own. Where a molecule has no bound empty level, its LUMO is a state of its box. The dipole is the whole cell's, and is positive where its positive end is on top. Numbers differ from state to state. Positions are those of the reacting atom, its ligands and their bonded neighbours, or of the atoms around a vacancy, with the vacuum along +z.", "each": [{"state": "the starting surface", "formula": "Y₃₆F₁₀₈", "bonded_neighbours_Å": {"Y27": "8 F at 2.22 to 2.46"}, "bonds_that_tie_it_to_the_surface_Å": {"Y27": [2.22, 2.22, 2.26, 2.27, 2.28, 2.32, 2.39, 2.46]}, "bader_charges_e": {"Y27": 2.43}, "gap_eV": {"r²SCAN+rVV10": 7.86, "HSE06-D3(BJ)": 9.2}, "band_edges_from_the_vacuum_eV": {"r²SCAN+rVV10": {"highest_filled": -9.48, "lowest_empty": -1.62}, "HSE06-D3(BJ)": {"highest_filled": -10.58, "lowest_empty": -1.39}}, "dipole_e_Å": 0.01, "positions_Å": "Y27 10.50 5.57 14.11; F57 12.57 6.51 14.15; F61 10.30 7.43 12.80; F67 8.23 6.51 14.16; F95 11.31 3.32 14.16; F101 11.38 5.33 11.98; F102 9.23 4.24 12.80; F124 10.25 7.39 15.37; F128 9.29 4.20 15.37"}, {"state": "the surface with 2 Me₂amd on its Y atom and 2 F fewer", "formula": "Y₃₆C₈H₁₈N₄F₁₀₆", "other_starts_relaxed_by_dft_lie_higher_by_eV": [0.04, 0.09, 0.09], "bonded_neighbours_Å": {"Y27": "F126 2.25, F61 2.26, F57 2.29, F67 2.30, F101 2.36, F95 2.44, N158 2.47, N143 2.50, C144 2.96"}, "bonds_that_tie_it_to_the_surface_Å": {"Y27": [2.25, 2.26, 2.29, 2.3, 2.36, 2.44]}, "ligands'_bonds_to_metal_atoms_Å": ["Me₂amd: N143–Y27 2.50, N143–Y28 2.54, N147–Y31 2.46", "Me₂amd: N158–Y11 2.69, N158–Y27 2.47, N162–Y11 2.34"], "rise_from_its_starting_place_Å": 0.04, "bader_charges_e": {"Y27": 2.35, "N143": -1.29, "N147": -1.28, "N158": -1.29, "N162": -1.32, "sum over the ligands": -1.32}, "gap_eV": {"r²SCAN+rVV10": 4.19, "HSE06-D3(BJ)": 5.08}, "dipole_e_Å": 1.01}, {"state": "the surface with 3 Me₂amd on its Y atom and 3 F fewer", "formula": "Y₃₆C₁₂H₂₇N₆F₁₀₅", "other_starts_relaxed_by_dft_lie_higher_by_eV": [0.18, 0.2, 0.24, 0.34], "bonded_neighbours_Å": {"Y27": "F123 2.20, N172 2.32, N176 2.35, N146 2.44, N142 2.52, N157 2.52, N161 2.65, C174 2.76, C144 2.79, C159 2.89"}, "bonds_that_tie_it_to_the_surface_Å": {"Y27": [2.2]}, "ligands'_bonds_to_metal_atoms_Å": ["Me₂amd: N142–Y11 2.70, N142–Y27 2.52, C144–Y27 2.79, N146–Y8 2.67, N146–Y27 2.44", "Me₂amd: N157–Y25 2.53, N157–Y27 2.52, N161–Y27 2.65, N161–Y35 2.53", "Me₂amd: N172–Y27 2.32, C174–Y27 2.76, N176–Y27 2.35"], "rise_from_its_starting_place_Å": 2.08, "bader_charges_e": {"Y27": 2.24, "N142": -1.3, "N146": -1.32, "N157": -1.33, "N161": -1.34, "N172": -1.33, "N176": -1.32, "sum over the ligands": -2.03}, "gap_eV": {"r²SCAN+rVV10": 3.95, "HSE06-D3(BJ)": 4.75}, "band_edges_from_the_vacuum_eV": {"r²SCAN+rVV10": {"highest_filled": -4.81, "lowest_empty": -0.86}, "HSE06-D3(BJ)": {"highest_filled": -5.33, "lowest_empty": -0.58}}, "dipole_e_Å": 1.86, "positions_Å": "Y8 13.39 8.78 14.12; Y11 9.09 8.69 14.07; Y25 13.26 2.28 14.13; Y27 11.99 5.83 16.19; Y35 15.00 5.62 14.05; F123 12.85 6.48 14.28; N142 10.30 7.69 16.26; C143 8.99 7.65 16.93; C144 11.23 8.42 16.90; C145 10.87 9.38 18.00; N146 12.51 8.19 16.57; C147 13.52 8.72 17.49; H148 9.07 7.55 18.01; H149 8.38 8.56 16.75; H150 8.43 6.81 16.55; H151 9.87 9.77 17.85; H152 11.58 10.20 18.02; H153 10.91 8.88 18.97; H154 14.49 8.37 17.16; H155 13.54 9.81 17.50; H156 13.35 8.36 18.51; N157 13.02 3.53 16.31; C158 12.34 2.42 16.99; C159 14.11 4.02 16.93; C160 14.75 3.28 18.07; N161 14.55 5.20 16.50; C162 15.68 5.78 17.24; H163 11.40 2.22 16.49; H164 12.93 1.49 16.98; H165 12.13 2.66 18.04; H166 14.26 3.55 19.01; H167 15.81 3.53 18.15; H168 14.65 2.21 17.92; H169 16.59 5.20 17.10; H170 15.86 6.78 16.87; H171 15.47 5.85 18.31; N172 10.13 4.70 17.00; C173 8.92 4.07 16.58; C174 10.46 4.84 18.27; C175 9.59 4.30 19.37; N176 11.61 5.50 18.49; C177 12.10 5.72 19.82; H178 8.98 2.96 16.61; H179 8.04 4.33 17.18; H180 8.70 4.41 15.57; H181 10.06 4.37 20.35; H182 8.65 4.86 19.41; H183 9.33 3.26 19.17; H184 12.26 4.79 20.38; H185 11.44 6.36 20.43; H186 13.07 6.23 19.76"}, {"state": "H(Me₂amd)", "formula": "C₄H₁₀N₂", "other_starts_relaxed_by_dft_lie_higher_by_eV": [0.05], "bonded_neighbours_Å": {"H1": "N2 1.00"}, "bader_charges_e": {"H1": 0.39, "N6": -1.24}}, {"state": "HF", "formula": "HF", "bonded_neighbours_Å": {"H1": "F2 0.92"}, "bader_charges_e": {"H1": 0.72, "F2": -0.72}}, {"state": "the surface without its Y atom and 3 F", "formula": "Y₃₅F₁₀₅", "other_starts_relaxed_by_dft_lie_higher_by_eV": [0.08, 0.15], "bonded_neighbours_Å": {"F100": "Y27 2.15, Y29 2.22", "F60": "Y11 2.14, Y12 2.28", "F99": "Y12 2.16, Y26 2.18", "F124": "Y11 2.20, Y30 2.24", "F93": "Y25 2.17, Y27 2.21", "Y27": "F100 2.15, F96 2.20, F93 2.21, F103 2.22, F107 2.28, F125 2.28, F102 2.41", "Y11": "F60 2.14, F124 2.20, F70 2.23, F121 2.24, F64 2.25, F66 2.28, F57 2.48", "F56": "Y8 2.17, Y34 2.24"}, "gap_eV": {"r²SCAN+rVV10": 7.24, "HSE06-D3(BJ)": 8.47}, "dipole_e_Å": 0.33, "positions_Å": "Y11 9.01 8.77 13.99; Y27 9.16 2.35 14.03; F56 13.67 7.05 15.16; F60 10.40 7.58 12.88; F93 11.24 2.96 14.44; F99 11.41 5.34 11.85; F100 9.31 4.11 12.81; F124 8.19 6.81 14.54"}, {"state": "Y(Me₂amd)₃", "formula": "YC₁₂H₂₇N₆", "bonded_neighbours_Å": {"Y1": "N21 2.35, N2 2.35, N32 2.35, N36 2.36, N17 2.36, N6 2.36, C19 2.78, C4 2.78, C34 2.78"}, "bader_charges_e": {"Y1": 2.23, "N2": -1.33, "N6": -1.33, "N17": -1.33, "N21": -1.33, "N32": -1.33, "N36": -1.33}, "homo_lumo_gap_eV": {"r²SCAN+rVV10": 4.07, "HSE06-D3(BJ)": 4.41}, "positions_Å": "Y1 10.15 10.04 10.07; N2 9.20 11.58 11.57; C3 8.47 12.82 11.71; C4 9.61 10.92 12.65; C5 9.31 11.43 14.03; N6 10.28 9.79 12.41; C7 10.77 8.97 13.49; H8 7.54 12.70 12.27; H9 9.05 13.61 12.21; H10 8.21 13.19 10.72; H11 9.73 12.43 14.16; H12 9.71 10.78 14.81; H13 8.23 11.52 14.17; H14 11.32 8.13 13.06; H15 11.47 9.50 14.15; H16 9.98 8.55 14.12; N17 12.02 11.25 9.32; C18 12.55 12.57 9.06; C19 12.75 10.16 9.11; C20 14.17 10.19 8.58; N21 12.15 9.00 9.39; C22 12.85 7.76 9.20; H23 13.45 12.80 9.65; H24 12.80 12.74 8.00; H25 11.80 13.31 9.33; H26 14.24 9.59 7.67; H27 14.84 9.74 9.31; H28 14.51 11.20 8.37; H29 12.18 6.93 9.47; H30 13.16 7.59 8.16; H31 13.75 7.67 9.83; N32 8.54 8.41 9.51; C33 7.95 7.15 9.85; C34 8.12 9.08 8.43; C35 7.03 8.53 7.56; N36 8.73 10.24 8.20; C37 8.39 11.05 7.06; H38 6.87 7.22 10.05; H39 8.09 6.38 9.08; H40 8.42 6.77 10.76; H41 7.33 7.56 7.14; H42 6.77 9.19 6.74; H43 6.13 8.34 8.15; H44 9.04 11.93 7.05; H45 8.52 10.54 6.10; H46 7.35 11.42 7.09"}, {"state": "YF₃", "formula": "YF₃", "bonded_neighbours_Å": {"Y1": "F2 1.99, F4 1.99, F3 1.99"}, "bader_charges_e": {"Y1": 2.32, "F4": -0.77}}]}, "run_times": ["r²SCAN+rVV10 relaxation in our DFT code, with the learned potential PET-MAD choosing the steps, 16 runs (140 to 186 atoms): 48 to 416 s each on 16 vCPUs (AMD EPYC, Intel Xeon).", "r²SCAN+rVV10 single point in our DFT code, with a search for lower electronic states, 16 runs (140 to 186 atoms): 97 to 238 s each on 16 vCPUs (AMD EPYC, Intel Xeon).", "search for low forms with the learned potential PET-MAD and D3(BJ), 9 runs (140 to 186 atoms): 2,504 to 7,008 s each on 16 vCPUs (AMD EPYC, Intel Xeon).", "search for low forms with the learned potential PET-MAD and D3(BJ) (144 atoms): 2,673 s on 32 vCPUs (AMD EPYC).", "rev-vdW-DF2 single point in our DFT code, with a search for lower electronic states, 5 runs (140 to 186 atoms): 47 to 133 s each on 16 vCPUs (AMD EPYC).", "RPBE single point in our DFT code, with a search for lower electronic states, 5 runs (140 to 186 atoms): 35 to 110 s each on 16 vCPUs (AMD EPYC, AMD EPYC 9755).", "HSE06-D3(BJ) single point in our DFT code, with a search for lower electronic states, 2 runs (140 to 144 atoms): 19 to 22 s each on one H200.", "ωB97M-V single point in our DFT code, with a search for lower electronic states, 3 runs (140 to 172 atoms): 54 to 59 s each on one H200.", "HSE06-D3(BJ) single point in our DFT code, with a search for lower electronic states, 3 runs (140 to 186 atoms): 21 to 32 s each on one H100.", "ωB97M-V single point in our DFT code, with a search for lower electronic states, 2 runs (140 to 186 atoms): 56 to 65 s each on one H100.", "search for a molecule's low forms with the learned potential OrbMol-v2, 4 runs (2 to 46 atoms): 13 to 307 s each on 8 vCPUs (AMD EPYC, Intel Xeon).", "r²SCAN+rVV10 relaxation of a molecule in our DFT code, with the learned potential OrbMol-v2 choosing the steps, 5 runs (2 to 46 atoms): 12 to 171 s each on 16 vCPUs (AMD EPYC, Intel Xeon).", "r²SCAN+rVV10 single point of a molecule in our DFT code, with a search for lower electronic states, 4 runs (2 to 16 atoms): 32 to 47 s each on 8 vCPUs (AMD EPYC).", "rev-vdW-DF2 single point of a molecule in our DFT code, with a search for lower electronic states, 3 runs (2 to 16 atoms): 18 to 47 s each on 8 vCPUs (AMD EPYC).", "RPBE single point of a molecule in our DFT code, with a search for lower electronic states, 3 runs (2 to 16 atoms): 9 to 29 s each on 8 vCPUs (AMD EPYC).", "HSE06-D3(BJ) single point of a molecule in our DFT code, with a search for lower electronic states, 2 runs (16 to 46 atoms): 27 to 277 s each on 16 vCPUs (AMD EPYC, Intel Xeon).", "ωB97M-V single point of a molecule in our DFT code, with a search for lower electronic states (16 atoms): 129 s on 16 vCPUs (AMD EPYC).", "HSE06-D3(BJ) single point of a molecule in our DFT code, with a search for lower electronic states, 2 runs (2 to 4 atoms): 19 to 25 s each on 8 vCPUs (AMD EPYC).", "ωB97M-V single point of a molecule in our DFT code, with a search for lower electronic states, 2 runs (2 to 4 atoms): 66 to 103 s each on 8 vCPUs (AMD EPYC).", "r²SCAN+rVV10 single point of a molecule in our DFT code, with a search for lower electronic states (46 atoms): 155 s on 16 vCPUs (Intel Xeon 6975P-C).", "rev-vdW-DF2 single point of a molecule in our DFT code, with a search for lower electronic states (46 atoms): 50 s on 16 vCPUs (AMD EPYC).", "RPBE single point of a molecule in our DFT code, with a search for lower electronic states (46 atoms): 39 s on 16 vCPUs (AMD EPYC).", "a run of our DFT code that needed more memory (46 atoms): 469 s on 16 vCPUs (Intel Xeon).", "ωB97M-V single point of a molecule in our DFT code, with a search for lower electronic states (46 atoms): 38 s on one H100.", "r²SCAN+rVV10 single point of the bulk crystal in our DFT code, with a search for lower electronic states (16 atoms): 11 s on 16 vCPUs (AMD EPYC).", "rev-vdW-DF2 single point of the bulk crystal in our DFT code, with a search for lower electronic states (16 atoms): 7 s on 16 vCPUs (AMD EPYC).", "RPBE single point of the bulk crystal in our DFT code, with a search for lower electronic states (16 atoms): 6 s on 16 vCPUs (AMD EPYC).", "HSE06-D3(BJ) single point of the bulk crystal in our DFT code, with a search for lower electronic states (16 atoms): 19 s on one H100.", "ωB97M-V single point of the bulk crystal in our DFT code, with a search for lower electronic states (16 atoms): 21 s on one H100."]}